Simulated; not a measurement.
{"series": "Permittivity and gap: perovskite BaTiO₃ with 6 Ca for Ba and 6 M for Ti in 8 formula units, with its cations in a quasi-random order, stress-free", "what_changes": "M", "about": "These values are gathered from the members' own records, and the series may have further members that aren't given here. A pair of members is compared in the methods that have both. The methods disagree on it if two put it in opposite orders, each by more than any stated margin, and it's otherwise too close to tell if one is within that margin. Signs are counted likewise. A percentage is null where the mean size is within the margin. Agreement between methods doesn't show that they're right.", "quantities": [{"quantity": "1000 over the mean static permittivity", "methods_and_checks": ["DFT in VASP at 0 K, in small ordered cells, from structures that the learned potential PET-MAD proposed. Each functional has its own relaxations. A ferroelectric cell's permittivity is that of one frozen domain. So a dopant or strain that makes it more polar can lower it here, and yet raise it at room temperature, by bringing the Curie point nearer. No such permittivity has a check against measurements. Of the checks against measurements that bear on such cells, r²SCAN+rVV10 passed 2 and missed 1, as the members' records say. It missed the check of changes with doping and alloying. A doped cell is one arrangement in one shape of cell, either of which can decide the sign of a change."], "members": [{"member": "Hf", "note": "As the cell repeats, its remaining Ba and Ti atoms form endless rows of sites under 4 Å apart. Its own record lists a doubt."}, {"member": "Zr", "note": "As the cell repeats, its remaining Ba and Ti atoms form endless rows of sites under 4 Å apart. Its own record lists a doubt."}]}, {"quantity": "the permittivity between fields of ±1 MV/cm along the most polarisable axis", "methods_and_checks": ["DFT in VASP at 0 K, in small ordered cells, from structures that the learned potential PET-MAD proposed. Each functional has its own relaxations. For such cells it has no check against measurements. A doped cell is one arrangement in one shape of cell, either of which can decide the sign of a change."], "members": [{"member": "Hf", "note": "As the cell repeats, its remaining Ba and Ti atoms form endless rows of sites under 4 Å apart. Its own record lists a doubt."}, {"member": "Zr", "note": "As the cell repeats, its remaining Ba and Ti atoms form endless rows of sites under 4 Å apart. Its own record lists a doubt."}]}, {"quantity": "the gap, in eV", "methods_and_checks": ["DFT in VASP at 0 K, in small ordered cells, from structures that the learned potential PET-MAD proposed. Each functional has its own relaxations, but for the hybrids and any G₀W₀, which are on the r²SCAN+rVV10 structures. Of the checks against measurements that bear on such cells, HSE06 passed 1 and missed none, as the members' records say. A doped cell is one arrangement in one shape of cell, either of which can decide the sign of a change."], "members": [{"member": "Hf", "note": "As the cell repeats, its remaining Ba and Ti atoms form endless rows of sites under 4 Å apart. Its own record lists a doubt.", "r²SCAN+rVV10": 3.7, "PBEsol": 3.25, "LDA": 3.21, "HSE06": 4.9, "dielectric-dependent hybrid": 5.26}, {"member": "Zr", "note": "As the cell repeats, its remaining Ba and Ti atoms form endless rows of sites under 4 Å apart. Its own record lists a doubt.", "r²SCAN+rVV10": 3.65, "PBEsol": 3.19, "LDA": 3.17, "HSE06": 4.81, "dielectric-dependent hybrid": 5.11}], "agreement": {"margin": 0.02, "all methods": {"on_each_member's_sign": {"agree": 2, "disagree": 0}, "on_each_pair's_order": {"agree": 1, "disagree": 0}}, "PBEsol against r²SCAN+rVV10": {"on_each_member's_sign": {"agree": 2, "disagree": 0}, "on_each_pair's_order": {"agree": 1, "disagree": 0}, "mean_difference": -0.455, "mean_absolute_difference_as_percent_of_the_mean_size": 12.4}, "LDA against r²SCAN+rVV10": {"on_each_member's_sign": {"agree": 2, "disagree": 0}, "on_each_pair's_order": {"agree": 1, "disagree": 0}, "mean_difference": -0.485, "mean_absolute_difference_as_percent_of_the_mean_size": 13.2}, "HSE06 against r²SCAN+rVV10": {"on_each_member's_sign": {"agree": 2, "disagree": 0}, "on_each_pair's_order": {"agree": 1, "disagree": 0}, "mean_difference": 1.18, "mean_absolute_difference_as_percent_of_the_mean_size": 32.1, "mean_absolute_difference_in_changes_between_members_as_percent_of_their_mean_size": 80.0}, "dielectric-dependent hybrid against r²SCAN+rVV10": {"on_each_member's_sign": {"agree": 2, "disagree": 0}, "on_each_pair's_order": {"agree": 1, "disagree": 0}, "mean_difference": 1.51, "mean_absolute_difference_as_percent_of_the_mean_size": 41.1, "mean_absolute_difference_in_changes_between_members_as_percent_of_their_mean_size": 200.0}}}]}